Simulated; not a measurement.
{"formula": "FeC4O2N2H9S", "space_group": "C2/m", "property": "a calculation that gave no result", "of": {"calculation": "a Mössbauer calculation", "settings": {"element": "Fe"}}, "method": {"name": "a Mössbauer calculation, for the crystal as relaxed in r²SCAN+rVV10", "program": "dft"}, "notes": ["The remaining notes are on the crystal's structure and ground state.", "Without a U, the gap in r²SCAN+rVV10 of a compound with moments on an open d shell can be several times too narrow.", "r²SCAN+rVV10 can choose the wrong magnetic order, or give one to a crystal that really has none."], "structure": {"cell": {"a": 11.599, "b": 12.212, "c": 5.632, "beta": 109.18}, "sites": [["N", "8j", 0.069, 0.1779, 0.2556], ["H", "4i", 0.3888, 0, 0.5214], ["H", "8j", 0.0569, 0.3955, 0.8102], ["H", "8j", 0.1575, 0.3947, 0.1247], ["H", "8j", 0.196, 0.3232, 0.8869], ["H", "8j", 0.2499, 0.4276, 0.5498], ["Fe", "4g", 0, 0.1084, 0], ["C", "4i", 0.2874, 0, 0.131], ["C", "4i", 0.2926, 0, 0.4031], ["C", "8j", 0.1529, 0.3969, 0.9284], ["O", "8j", 0.1111, 0.2417, 0.4148], ["S", "4i", 0.1288, 0, 0.8984]], "relaxed_in": "r²SCAN+rVV10", "starting_structure": "a measured one from the Crystallography Open Database"}, "ground_state": {"method": "r²SCAN+rVV10", "program": "dft", "energy_above_hull_meV_per_atom": 332, "magnetic_order": "antiferromagnetic"}, "notes_on_the_results": {"notes": ["The electrons settled in another state when they were calculated again.", "The remaining notes are on the crystal's structure and ground state.", "Its volume ends 6% smaller than in the measured structure from which it began. The calculation leaves out thermal and zero-point expansion."]}, "run_times": {"this_calculation": ["r²SCAN+rVV10 single point with electric field gradients, 3 runs (38 atoms, 105 k-points, spin-polarised): 2.1 to 2.6 min each on 16 vCPUs, summing to 7.2 min."]}}